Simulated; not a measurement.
{"formula": "CaAg2TiS4", "space_group": "I-42m", "property": "band gap", "method": {"name": "HSE06, without phonons or spin–orbit coupling, but for the values that name the coupling", "program": "dft", "known_error": "In our tests on nine compounds of Cu with an early transition metal, HSE06 was usually too wide, by 0.3 eV on average, and in two such oxides of Ag it was within 0.25."}, "notes": ["Coordinates of k are in the reciprocal axes of the conventional cell."], "structure": {"cell": {"a": 6.052, "c": 10.598}, "sites": [["Ag", "4d", 0, 0.5, 0.25], ["Ca", "2a", 0, 0, 0], ["Ti", "2b", 0, 0, 0.5], ["S", "8i", 0.218, 0.218, 0.3775]], "relaxed_in": "r²SCAN", "starting_structure": "a calculated one from the Alexandria database"}, "values": {"band_gap_eV": 2.33, "gap_type": "indirect", "valence_top_at": "zone-boundary point k = (0.5, 0.5, 0)", "conduction_bottom_at": "zone-boundary point k = (0, 0, 1)", "least_direct_gap_eV": 2.51, "least_direct_gap_at": "zone-boundary point k = (0, 0, 1)", "band_gap_with_spin_orbit_eV": 2.31}, "ground_state": {"method": "r²SCAN", "program": "dft", "energy_above_hull_meV_per_atom": 69, "band_gap_eV": 1.57, "magnetic_order": "none"}, "notes_on_the_results": {"notes": ["The gap with spin–orbit coupling is HSE06's, less the 0.02 eV that the coupling takes from the gap in r²SCAN on this structure."]}, "run_times": {"this_property": ["HSE06 single point with band energies (8 atoms, 75 k-points, bands at 4 k-points): 32 s on 16 vCPUs (AMD EPYC).", "r²SCAN+SOC single point with band energies (8 atoms, 75 k-points, with a search for the band edges over many further k-points): 23 s on 16 vCPUs (AMD EPYC).", "Together these used 15 vCPU-minutes.", "Of these, the runs added for a study of the band edges with spin–orbit coupling (methods run: r²SCAN+SOC) used 6.1 vCPU-minutes.", "A calculation may also rest on runs that weren't added for it."]}}